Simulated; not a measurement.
{"formula": "KCd2GaO4", "space_group": "I-42m", "property": "Bader charges", "method": {"name": "r²SCAN, with Bader's analysis of the density", "program": "our DFT code", "known_error": "In our tests on over 100 crystals, our DFT code's and VASP's mean charges of an element differed by 0.01 e in the median, and by about 0.3 e at most, in perchlorates, where our DFT code's match a calculation with all the electrons."}, "notes": ["A Bader charge is not an oxidation state: in a salt it's usually smaller, and in an alloy it also counts how the atoms share the space.", "Our own script averages the atoms' charges, and gives any maximum of the density on a bond between two like atoms of a non-metal or metalloid to those atoms.", "The remaining notes are on the crystal's structure and ground state.", "The gap of an oxide of Zn, Cd, In or tetravalent Sn in r²SCAN is often half the real one."], "values": {"mean_charges_e": {"K": 0.82, "Cd": 1.23, "Ga": 1.88, "O": -1.29}, "mean_basin_volumes_Å3": {"K": 17.0, "Cd": 17.0, "Ga": 8.8, "O": 14.8}}, "structure": {"cell": {"a": 5.634, "c": 7.488}, "sites": [["K", "2a", 0, 0, 0], ["Cd", "4d", 0, 0.5, 0.25], ["Ga", "2b", 0, 0, 0.5], ["O", "8i", 0.1937, 0.1937, 0.3634]], "relaxed_in": "r²SCAN", "starting_structure": "a calculated one from the Alexandria database"}, "ground_state": {"method": "r²SCAN", "program": "our DFT code", "energy_above_hull_meV_per_atom": 56, "magnetic_order": "none"}, "run_times": {"this_property": ["Our DFT code, r²SCAN single point with Bader charges (8 atoms, 7×7×7 k-mesh): 20 s on 4 vCPUs (Intel Xeon)."]}}